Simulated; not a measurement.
{"formula": "Fe3Ga", "space_group": "Fm-3m", "property": "the elastic constants, and the bulk, shear and Young's moduli, in a hybrid", "method": {"name": "small strains in a hybrid, starting from the crystal as relaxed in r²SCANh", "program": "dft", "run_in": "r²SCANh", "in_general": "The crystal is strained slightly along each independent direction, in the hybrid that relaxed it and its own magnetic order. Each cell's atoms are relaxed on a coarse k-mesh, and r²SCAN's change of stress on a fine one corrects for that, except in a magnetic or correlated insulator, or where a strain nearly closes r²SCAN's gap. The moduli are Hill's means at 0 K. The DFT code relaxes the crystal and each strained cell's atoms, and gives the stresses. Our own scripts combine them and fit the constants.", "caveats": ["Those differ slightly, which adds to the error of any difference between the runs, and can by itself fail a check.", "Fe–Ga crystals of this composition are usually body-centred cubic, and only partly ordered. This is their fully ordered form, in Fm-3m, with the same cubic axes."]}, "caution": "Some of these results are doubtful; see the notes after them.", "values": {"bulk_modulus_in_GPa": null, "shear_modulus_in_GPa": null, "Young's_modulus_in_GPa": null}, "structure": {"cell": {"a": 5.856}, "sites": [["Fe", "4a", 0, 0, 0], ["Fe", "8c", 0.25, 0.25, 0.25], ["Ga", "4b", 0.5, 0.5, 0.5]], "relaxed_in": "r²SCANh", "starting_structure": "a calculated one from the Materials Project"}, "notes_on_the_results": {"notes": ["There are no reliable elastic constants in r²SCANh. A strained cell lies 2.3 meV per atom lower than it would if its stress were linear in the strain, so the stresses give no reliable elastic constants. That can happen where a strain lets an open shell's orbitals or spins settle into another state, or where the crystal is near an instability.", "A linear fit to the stresses all the same gives, in GPa, C₁₁ = 22.6, C₁₂ = 221, C₄₄ = 39.7 (atoms relaxed under strains of about 2%). By those the crystal would be mechanically unstable. These numbers may be far off, and don't count as results."]}, "run_times": {"this_calculation": ["r²SCAN relaxation in a fixed cell for the elastic constants, 3 runs (4 atoms, 18×18×18 k-mesh, spin-polarised): from 13 s (1 step) to 2.4 min (3 steps) on 16 vCPUs, summing to 3.8 min.", "r²SCANh relaxation in a fixed cell for the elastic constants, 3 runs (4 atoms, 432 k-points, spin-polarised): from 75 s (1 step) to 4.0 min (3 steps) on 16 vCPUs, summing to 8.8 min.", "r²SCAN single point for the elastic constants, 5 runs (4 atoms, spin-polarised): from 5 s (432 k-points) to 11 s (9×9×9 k-mesh) on 4 vCPUs (Intel Xeon), summing to 43 s.", "r²SCAN single point for the elastic constants (4 atoms, 18×18×18 k-mesh, spin-polarised): 37 s on 4 vCPUs (Intel Xeon).", "r²SCAN single point for the elastic constants, 2 runs (4 atoms, 18×18×18 k-mesh, spin-polarised): 46 to 52 s each on 16 vCPUs.", "r²SCANh single point for the elastic constants, 2 runs (4 atoms, 9×9×9 k-mesh, spin-polarised): 2.2 to 3.6 min each on 16 vCPUs.", "Together these used 5.5 vCPU-hours."]}}